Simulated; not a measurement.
{"formula": "EuCu4Ga", "space_group": "Cmmm", "property": "relaxed structure and formation energy", "method": {"name": "r²SCAN", "program": "dft", "known_error": "On alloys and other crystals with few anions or none in our tests, it missed measured formation enthalpies by 0.05 eV per atom and volumes by 1.5% on average. Its competing phases and elements may have used any of our builds. Put on one zero, their energies agreed within 0.13 meV per atom in nine of ten, but about one magnetic run in fifty ended in another state."}, "notes": ["A learned potential took the relaxation's first steps, and DFT finished it. No distortion of lower symmetry was looked for, except any that an order of spins or orbitals brings, so the crystal may be unstable against one.", "The hull is built from a list of measured and predicted phases of these elements, in the same method. Most of those were relaxed by a learned potential and then loosely by DFT, which in a few left the potential's cell as it was.", "In our tests the cohesive energies of 22 transition metals missed by 0.4 eV per atom on average, and a compound carries its elements' errors in proportion.", "The states at the Fermi level are averaged over about 0.1 eV.", "A label such as Cu1 counts that element's sites, in the structure's order.", "Our list of phases has no other structure of this formula, so none was compared.", "r²SCAN puts Eu's filled 4f levels too high, which narrows the gap of a compound of divalent Eu or closes it, and its volume can be 5% too small. It also binds trivalent Eu too weakly, by about 0.6 eV for each Eu atom beyond its usual error, in our test against measurement.", "r²SCAN can choose the wrong magnetic order in a metal."], "caution": "Some of these results are doubtful; see the notes after them.", "values": {"formation_energy_eV_per_atom": -0.216, "energy_above_hull_meV_per_atom": 0, "cohesive_energy_eV_per_atom": 3.65, "band_gap_eV": 0.0, "states_at_fermi_level_per_eV_per_atom": 0.59, "unenhanced_sommerfeld_coefficient_mJ_per_K2_per_mol_of_atoms": 1.38, "density_g_per_cm3": 8.4, "volume_Å3_per_atom": 15.68, "magnetic_order": "antiferromagnetic", "kind_of_order_is_decided_in_this_method": false, "net_moment_μB_per_formula_unit": 0.0, "dimensions_of_bonding": 3, "is_polar": false, "nearest_neighbours_Å": {"Cu–Cu": 2.52, "Cu–Ga": 2.53, "Eu–Cu": 2.95}, "neighbours": {"Eu": "14 Cu (2 at 2.95, 4 at 3.00 and 8 at 3.28 Å) and 4 Ga at 3.30 Å", "Cu1": "6 Cu (4 at 2.52 and 2 at 2.60 Å), 2 Ga at 2.57 Å and 4 Eu at 3.28 Å [icosahedron]", "Cu2": "7 Cu (4 at 2.52, 2 at 2.97 and 1 at 3.00 Å), 2 Ga at 2.53 Å and 3 Eu (1 at 2.95 and 2 at 3.00 Å)", "Ga": "8 Cu (4 at 2.53 and 4 at 2.57 Å) and 4 Eu at 3.30 Å [icosahedron]"}, "lowest_mixture_of_other_formulas": [{"formula": "Eu2Cu7Ga3", "space_group": "P2/m", "share_of_atoms": 0.667, "formation_energy_eV_per_atom": -0.268, "structure_is_by_analogy": true}, {"formula": "EuCu5", "space_group": "P6/mmm", "share_of_atoms": 0.333, "formation_energy_eV_per_atom": -0.108, "structure_is_from": "the Materials Project"}], "energy_above_that_mixture_meV_per_atom": -1}, "structure": {"cell": {"a": 5.193, "b": 8.893, "c": 4.075}, "sites": [["Eu", "2a", 0, 0, 0], ["Cu", "4f", 0.25, 0.25, 0.5], ["Cu", "4i", 0, 0.3313, 0], ["Ga", "2c", 0.5, 0, 0.5]], "relaxed_in": "r²SCAN", "before_relaxation": {"source": "a guess, made by putting other elements into another crystal's structure, and relaxing or resizing it with learned potentials", "space_group": "Cmmm", "cell": {"a": 5.194, "b": 8.906, "c": 4.061}, "sites": [["Eu", "2a", 0, 0, 0], ["Cu", "4f", 0.25, 0.25, 0.5], ["Cu", "4i", 0, 0.3312, 0], ["Ga", "2c", 0.5, 0, 0.5]]}}, "notes_on_the_results": {"notes": ["The formation energy is relative to distorted bcc Eu (antiferromagnetic in r²SCAN), fcc Cu and α-Ga.", "The relaxed crystal is itself among the listed phases, one built by analogy with a form of CeCu₄Ga.", "The magnetic order is undecided, since the lowest states are too close to rank with confidence."]}, "run_times": {"relaxation_and_ground_state": ["The learned potential PET-OMat, first guess at the structure, which DFT may not use (6 atoms): 11 s on 4 vCPUs (AMD EPYC).", "r²SCAN single point, 4 runs (6 atoms, spin-polarised): from 7 s (90 k-points) to 35 s (1,000 k-points) on 4 vCPUs (Intel Xeon), summing to 77 s.", "r²SCAN single point, 6 runs (12 atoms, spin-polarised): from 11 s to 49 s (both of those: 256 k-points, light settings) on 16 vCPUs (Intel Xeon), summing to 2.5 min.", "r²SCAN relaxation, 3 runs (spin-polarised): from 20 s (6 atoms, 1,000 k-points, 5 steps) to 35 s (12 atoms, 500 k-points, 4 steps) on 16 vCPUs (Intel Xeon), summing to 87 s.", "r²SCAN single point with band energies (12 atoms, 500 k-points, bands at 228 k-points, spin-polarised): 1.8 min on 16 vCPUs (Intel Xeon).", "Together these used 97 vCPU-minutes."]}}